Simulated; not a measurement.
{"case": "Te in place of As at the interface of Pt(001) on GaAs(001)", "method": "The results below are calculated by density functional theory, and not measured. Each follows the name of its functional. The learned potential PET-MAD relaxed 56 starting structures. From its lowest and displacements of the best, r²SCAN in our DFT code (PAW, 500 eV, Gaussian smearing of 0.1 eV) relaxed 12 to 0.02 eV/Å on a shifted 3×3 k-mesh, and gave the listed sites' values on 5×5. The slab has a dipole correction. Its two ends are held, at the distance that PET-MAD's relaxation or else the clean cell gave, unless r²SCAN's stress across it was over 0.3 GPa and so reset that. HSE06, also in our DFT code, ran on the whole cell at r²SCAN's structures. Its value is its difference from r²SCAN on 2×2, added to r²SCAN's. Taking that on 2×2 with another shift instead moves the energies and shifts that are given by up to 0.04 eV. For 3 of HSE06's sites our DFT code warned that a state with a gap or unpaired electrons might lie lower, which wasn't pursued. Band edges are the bulk crystal's in the same functional, placed in the cell by the potential at its atoms. For the lower density, only each region's lowest site, and any undistorted rival of a distorted one, were relaxed again by r²SCAN in a wider cell, with spin where they had it and values on 3×3. The meshes leave a change of under about 0.03 eV between the densities unresolved. A site has spin only where a moment is given. Nothing has spin–orbit coupling.", "check_against_measurements": "Too few measurements were found to check this method on compounds: r²SCAN missed 5 measured shifts of the barrier, all but one by hydrogen at an unknown density, by 0.06 eV (root mean square), against 0.14 eV for guessing no change. At contacts on Si and Ge the same method failed its checks of both segregation energies and shifts. No measurement tested a segregation or partition energy at a contact on a compound, which site is lowest, the barriers themselves, or any value in HSE06 or at the lower density.", "numerical_checks": "In 24 cases at contacts, r²SCAN single points in VASP came within 0.08 eV of our DFT code's for one segregation energy each and any shift, and a finer k-mesh moved those by up to 0.04 eV. A longer search found no lower site for that energy but for a form of Se in Si that only a dense sheet can take. A slab thinner by a fifth moved four dopants' energies at one contact by up to 0.07 eV from the semiconductor's interior and 0.13 eV from the metal's.", "limits": "This is one ordered interface at 0 K, with one dopant atom in each cell. It has no steps, dislocations, vacancies, clusters or second phases, which can dominate a real sample, and nothing tests whether so much of the dopant would dissolve.", "interface": "Calculated figures here are r²SCAN's, unless another method is named. Pt (fcc, space group Fm-3m, with a = 3.94 Å before straining) is laid with its (001) face on GaAs(001), and its [1 0 0] direction along the semiconductor's [1 1 0]. The semiconductor has r²SCAN's own lattice, and the contact is strained to fit it, by +1.7% both along that direction and across it. That leaves it under a mean tension of 1.9 GPa, which a relaxed film lacks. That stress lowers a dopant's energy inside the contact by about 0.06 eV for each 5 Å³ that it adds, and does the opposite for one that shrinks the crystal. This orientation was picked because it fits a small cell, and needn't be the one in which a real film grows. The GaAs ends in a plane of 4 Ga. The next plane has 8 Pt, and the one over it 8 Pt. The bonds from the semiconductor to the contact, up to 1.2 times the sum of the covalent radii, are 16 Ga–Pt of 2.54 to 2.59 Å and 2 As–Pt of 2.69 Å. The slab has 30 Å of the semiconductor under 16 Å of the contact. The contact's far face is held on the strained crystal's sites, and is bare. The clean slab is calculated without spin, though r²SCAN would give the contact moments of up to 0.4 μB an atom, which the real metal lacks. Hydrogen closes 6 of the 8 bonds of the semiconductor's far face, and lone pairs fill the rest. The learned potential PET-MAD searched over where each crystal ends and how the two lie, with single atoms of Pt added or removed, and r²SCAN relaxed 10 of its lowest structures. The lowest of those was taken, with chemical potentials in the middle of their range. Short anneals with that potential then found no lower arrangement of the same atoms. The search may have missed a lower structure, and kept only abrupt ones, so any mixing or further reaction of the two crystals is left out. The structure wasn't compared with a measured one.", "definitions": "The segregation energy is that of the cell with Te on the lowest site found at the interface, less that with it on the lowest found in one side's interior, both in place of As. It is negative where the dopant prefers the interface, which reaches from about 5.3 Å under the boundary to 3.7 Å over it. The boundary is the height at which GaAs, below, meets Pt. The energies in sites count from that lowest site at the interface. Every cell is neutral and has one dopant, so in an interior too the dopants form a sheet. Its carriers can pass to the other side, 1 to 2 nm away, so that reference isn't a bulk crystal's at a set Fermi level. The shift is the doped cell's barrier for electrons less the clean cell's, from the electrostatic potential at the deep atoms of each side, so that it includes any band bending in the first 1 to 2 nm. The barrier for holes changes by as much the other way. A barrier lies between the Fermi level and a band edge of bulk GaAs, and is negative where the Fermi level is in that band. It wasn't tried in place of Ga or Pt or as an interstitial, where it may lie lower.", "warnings": ["HSE06 had a coarse k-mesh here, on which other contacts' shifts were up to about 0.1 eV off.", "Inside GaAs the dopant trades some charge with Pt, which lowers that reference by an amount that depends on its depth and density.", "Some of these results are doubtful; see the notes after them."], "dopant_density_in_1e14_per_cm2": 1.56, "segregation_energy_eV": {"from the interior of GaAs": {"r2SCAN": -1.25, "HSE06": -1.34}}, "electron_barrier_shift_eV": {"r2SCAN": 0.01, "HSE06": 0.03}, "lowest_site_at_the_interface": {"relaxed_in": "r2SCAN", "place": "the second atomic layer of GaAs", "sort": "in place of As", "height_over_the_boundary_A": -2.4, "neighbours": "4 Ga at 2.66 to 2.76 Å and 1 Pt at 3.25 Å", "replaces_atom": 101}, "barriers_eV": {"r2SCAN": {"clean": {"for electrons": 0.59, "for holes": 0.37}, "doped": {"for electrons": 0.6, "for holes": 0.36}}, "HSE06": {"clean": {"for electrons": 0.84, "for holes": 0.51}, "doped": {"for electrons": 0.87, "for holes": 0.48}}}, "at_a_lower_density_in_r2SCAN": {"dopant_density_in_1e14_per_cm2": 0.78, "segregation_energy_eV": {"from the interior of GaAs": -0.84}, "electron_barrier_shift_eV": 0.06, "neighbours_at_the_interface": "4 Ga at 2.66 to 2.74 Å and 1 Pt at 3.23 Å"}, "sites": [{"relaxed_in": "r2SCAN", "place": "the interior of GaAs", "sort": "in place of As", "height_over_the_boundary_A": -16.4, "neighbours": "4 Ga at 2.68 to 2.69 Å", "replaces_atom": 38, "counts_as_the_interface": false, "energy_eV": {"r2SCAN": 1.25, "HSE06": 1.34}, "raises_the_upper_ends_levels_against_the_lowers_by_eV": {"r2SCAN": 1.18}}, {"relaxed_in": "r2SCAN", "place": "the eighth atomic layer of GaAs", "sort": "in place of As", "height_over_the_boundary_A": -10.8, "neighbours": "4 Ga at 2.66 to 2.70 Å", "replaces_atom": 42, "counts_as_the_interface": false, "energy_eV": {"r2SCAN": 0.89}, "raises_the_upper_ends_levels_against_the_lowers_by_eV": {"r2SCAN": 1.16}}, {"relaxed_in": "r2SCAN", "place": "the fourth atomic layer of GaAs", "sort": "in place of As", "height_over_the_boundary_A": -5.1, "neighbours": "4 Ga at 2.66 to 2.70 Å", "replaces_atom": 79, "counts_as_the_interface": true, "energy_eV": {"r2SCAN": 0.35, "HSE06": 0.32}, "electron_barrier_shift_eV": {"r2SCAN": -0.46, "HSE06": -0.49}}, {"relaxed_in": "r2SCAN", "place": "the second atomic layer of GaAs", "sort": "in place of As", "height_over_the_boundary_A": -2.4, "neighbours": "4 Ga at 2.66 to 2.76 Å and 1 Pt at 3.25 Å", "replaces_atom": 101, "counts_as_the_interface": true, "energy_eV": {"r2SCAN": 0.0, "HSE06": 0.0}, "electron_barrier_shift_eV": {"r2SCAN": 0.01, "HSE06": 0.03}}], "change_in_an_electrons_potential_energy": {"about": "In r²SCAN, with the dopant on that lowest site: the median over the other atoms in slices of 4 Å, against the deep atoms of GaAs.", "height_over_the_boundary_A": [-30, -26, -22, -18, -14, -10, -7, -2, 2, 6, 9, 13, 16], "eV": [0.0, 0.0, 0.0, 0.0, 0.0, 0.0, -0.02, -0.02, -0.02, -0.02, -0.01, -0.01, -0.01]}, "structures": {"about": "Cartesian positions in Å, both relaxed in r²SCAN. The doped one has the lowest site at the interface, and began from PET-MAD's relaxed structure. Atoms count from 1.", "cell": [[8.0141, 0.0, 0.0], [0.0, 8.0141, 0.0], [0.0, 0.0, 60.8403]], "boundary_z": 38.16, "held_atoms": [1, 2, 8, 9, 15, 16, 22, 23, 29, 30, 31, 32, 33, 34, 123, 124, 129, 130, 135, 136, 141, 142, 147, 148, 153, 154, 159, 160, 165, 166], "clean": ["As 1.995 0.055 7.341", "Ga 4.171 4.026 8.948", "As 3.997 6.024 10.361", "Ga 6.001 1.984 11.778", "As 6.001 4.008 13.180", "Ga -0.001 0.003 14.614", "As 8.004 2.006 16.031", "As 1.994 3.874 7.729", "Ga 3.824 0.018 8.948", "As 3.997 2.017 10.360", "Ga 6.001 6.032 11.780", "As 6.001 0.002 13.211", "Ga 7.995 4.010 14.614", "As 8.004 6.013 16.031", "As 6.002 7.880 7.730", "Ga 7.831 4.026 8.948", "As 8.005 6.025 10.361", "Ga 1.994 2.025 11.780", "As 1.994 4.009 13.212", "Ga 3.989 0.003 14.614", "As 3.998 2.006 16.031", "As 6.001 4.060 7.341", "Ga 0.165 0.019 8.948", "As 8.005 2.018 10.361", "Ga 1.994 5.991 11.779", "As 1.994 0.001 13.181", "Ga 4.007 4.010 14.614", "As 3.998 6.013 16.031", "H 1.994 6.561 7.213", "H 1.994 4.654 6.445", "H 1.993 2.507 7.095", "H 6.002 6.513 7.095", "H 6.001 0.646 6.446", "H 6.001 2.552 7.217", "Ga 1.994 6.011 17.447", "As 1.994 0.003 18.863", "Ga 3.996 4.010 20.285", "As 3.994 6.013 21.703", "Ga 6.001 2.006 23.114", "As 6.001 4.010 24.529", "Ga 7.995 0.003 25.956", "As 7.990 2.006 27.374", "Ga 1.994 6.013 28.763", "As 1.994 0.003 30.169", "Ga 3.955 4.010 31.629", "Ga 1.994 2.009 17.448", "As 1.994 4.010 18.867", "Ga 3.994 0.003 20.285", "As 3.994 2.006 21.702", "Ga 6.001 6.014 23.114", "As 6.001 0.003 24.530", "Ga 7.995 4.010 25.956", "As 7.990 6.013 27.374", "Ga 1.994 2.006 28.763", "As 1.994 4.010 30.169", "Ga 3.955 0.003 31.629", "Ga 6.001 6.016 17.451", "As 6.001 0.003 18.871", "Ga 8.005 4.010 20.285", "As 8.007 6.013 21.703", "Ga 1.994 2.007 23.127", "As 1.994 4.010 24.548", "Ga 4.006 0.003 25.956", "As 4.012 2.006 27.374", "Ga 6.001 6.013 28.821", "As 6.001 0.003 30.251", "Ga 0.032 4.010 31.629", "Ga 6.001 2.004 17.450", "As 6.001 4.010 18.867", "Ga 8.007 0.003 20.285", "As 8.007 2.006 21.702", "Ga 1.994 6.013 23.127", "As 1.994 0.003 24.547", "Ga 4.006 4.010 25.956", "As 4.012 6.013 27.374", "Ga 6.001 2.006 28.821", "As 6.001 4.010 30.251", "Ga 0.032 0.003 31.629", "As 3.927 6.013 33.047", "Ga 6.000 2.006 34.329", "As 6.000 4.010 35.696", "Ga 7.819 0.003 37.338", "Pt 7.984 2.006 38.904", "Pt 6.000 2.006 40.954", "Pt 3.981 2.006 42.836", "Pt 3.919 0.003 40.898", "Pt 1.993 0.003 42.835", "Pt 1.993 0.002 38.725", "As 3.927 2.006 33.047", "Ga 6.000 6.013 34.329", "As 6.000 0.003 35.696", "Ga 7.819 4.010 37.338", "Pt 7.983 6.014 38.904", "Pt 6.000 6.013 40.954", "Pt 3.981 6.014 42.836", "Pt 3.919 4.010 40.898", "Pt 1.993 4.010 42.835", "Pt 1.993 4.011 38.725", "As 0.059 6.013 33.047", "Ga 1.993 2.006 34.605", "As 1.993 4.010 36.041", "Ga 4.181 0.003 37.338", "Pt 4.016 2.006 38.904", "Pt 1.993 2.006 40.847", "Pt 0.005 2.006 42.836", "Pt 0.067 0.003 40.898", "Pt 6.000 0.003 42.812", "Pt 6.000 0.003 39.110", "As 0.059 2.006 33.047", "Ga 1.993 6.013 34.606", "As 1.993 0.003 36.041", "Ga 4.181 4.010 37.338", "Pt 4.017 6.013 38.904", "Pt 1.993 6.013 40.847", "Pt 0.005 6.014 42.836", "Pt 0.067 4.010 40.898", "Pt 6.000 4.010 42.812", "Pt 6.000 4.010 39.110", "Pt 6.000 2.006 44.730", "Pt 4.005 2.006 46.669", "Pt 1.993 2.007 48.607", "Pt 8.002 2.007 50.527", "Pt 6.000 2.006 52.421", "Pt 3.997 2.006 54.340", "Pt 3.995 0.003 44.751", "Pt 1.993 0.003 46.679", "Pt 8.006 0.003 48.605", "Pt 6.000 0.003 50.523", "Pt 3.996 0.003 52.421", "Pt 1.993 0.003 54.340", "Pt 6.000 6.014 44.730", "Pt 4.005 6.014 46.669", "Pt 1.993 6.014 48.607", "Pt 8.002 6.014 50.527", "Pt 6.000 6.014 52.421", "Pt 3.997 6.014 54.340", "Pt 3.995 4.010 44.751", "Pt 1.993 4.010 46.679", "Pt 8.006 4.010 48.605", "Pt 6.000 4.010 50.523", "Pt 3.996 4.010 52.421", "Pt 1.993 4.010 54.340", "Pt 1.993 2.006 44.754", "Pt 7.995 2.006 46.669", "Pt 6.000 2.007 48.611", "Pt 3.997 2.007 50.527", "Pt 1.993 2.006 52.421", "Pt 8.004 2.006 54.340", "Pt 8.005 0.003 44.751", "Pt 6.000 0.003 46.675", "Pt 3.994 0.003 48.605", "Pt 1.993 0.003 50.526", "Pt 8.004 0.003 52.421", "Pt 6.000 0.003 54.340", "Pt 1.993 6.014 44.754", "Pt 7.995 6.014 46.669", "Pt 6.000 6.014 48.611", "Pt 3.997 6.014 50.527", "Pt 1.993 6.014 52.421", "Pt 8.004 6.014 54.340", "Pt 8.005 4.010 44.751", "Pt 6.000 4.010 46.675", "Pt 3.994 4.010 48.605", "Pt 1.993 4.010 50.526", "Pt 8.004 4.010 52.421", "Pt 6.000 4.010 54.340"], "doped": ["As 1.995 0.055 7.038", "Ga 4.171 4.026 8.644", "As 3.998 6.024 10.060", "Ga 6.001 1.984 11.479", "As 6.001 4.008 12.883", "Ga -0.001 0.003 14.319", "As 8.005 2.006 15.738", "As 1.994 3.874 7.426", "Ga 3.824 0.018 8.644", "As 3.998 2.017 10.059", "Ga 6.001 6.032 11.481", "As 6.001 0.002 12.914", "Ga 7.996 4.010 14.318", "As 8.004 6.013 15.738", "As 6.002 7.880 7.426", "Ga 7.831 4.026 8.644", "As 8.005 6.025 10.059", "Ga 1.994 2.025 11.480", "As 1.994 4.009 12.914", "Ga 3.989 0.003 14.319", "As 3.997 2.006 15.738", "As 6.001 4.060 7.038", "Ga 0.165 0.019 8.644", "As 8.005 2.018 10.059", "Ga 1.994 5.991 11.479", "As 1.994 0.001 12.884", "Ga 4.006 4.010 14.318", "As 3.997 6.013 15.738", "H 1.994 6.561 6.910", "H 1.994 4.654 6.142", "H 1.993 2.507 6.791", "H 6.002 6.513 6.792", "H 6.001 0.646 6.142", "H 6.001 2.552 6.914", "Ga 1.994 6.010 17.158", "As 1.994 0.002 18.576", "Ga 3.999 4.009 19.999", "As 3.998 6.014 21.418", "Ga 6.001 2.005 22.840", "As 6.001 4.009 24.258", "Ga 8.006 0.002 25.681", "As 8.009 2.009 27.098", "Ga 1.994 6.011 28.526", "As 1.994 0.002 29.945", "Ga 4.000 4.009 31.374", "Ga 1.994 2.009 17.159", "As 1.994 4.010 18.581", "Ga 3.997 0.002 19.997", "As 3.998 2.005 21.418", "Ga 6.001 6.014 22.840", "As 6.001 0.002 24.262", "Ga 8.008 4.009 25.674", "As 8.009 6.009 27.098", "Ga 1.994 2.007 28.527", "As 1.993 4.009 29.954", "Ga 4.018 0.002 31.343", "Ga 6.001 6.015 17.158", "As 6.001 0.003 18.579", "Ga 8.003 4.009 19.999", "As 8.004 6.014 21.418", "Ga 1.994 2.004 22.836", "As 1.994 4.009 24.252", "Ga 3.996 0.002 25.681", "As 3.993 2.009 27.098", "Ga 6.001 6.003 28.509", "As 6.001 0.002 29.907", "Ga -0.013 4.009 31.375", "Ga 6.001 2.004 17.158", "As 6.001 4.009 18.576", "Ga 8.005 0.002 19.997", "As 8.004 2.005 21.418", "Ga 1.994 6.014 22.836", "As 1.994 0.002 24.258", "Ga 3.994 4.009 25.674", "As 3.993 6.009 27.098", "Ga 6.001 2.015 28.509", "As 6.001 4.009 29.944", "Ga -0.030 0.002 31.344", "As 4.035 6.028 32.780", "Ga 6.001 1.980 34.282", "As 6.000 4.009 35.652", "Ga 8.019 0.002 37.262", "Pt 8.001 1.993 38.863", "Pt 5.998 1.982 40.924", "Pt 3.990 2.007 42.846", "Pt 3.993 0.004 40.901", "Pt 1.991 0.004 42.815", "Pt 1.990 0.003 38.996", "As 4.035 1.991 32.779", "Ga 6.001 6.038 34.282", "As 5.999 0.002 35.737", "Ga 7.828 4.010 37.354", "Pt 8.001 6.027 38.863", "Pt 5.997 6.038 40.924", "Pt 3.990 6.014 42.846", "Pt 3.950 4.010 40.908", "Pt 1.991 4.010 42.827", "Pt 1.990 4.010 38.906", "As -0.047 6.027 32.780", "Ga 1.994 1.846 34.113", "Te 1.993 4.009 35.656", "Ga 3.977 0.003 37.262", "Pt 3.993 1.994 38.862", "Pt 1.990 2.012 40.896", "Pt -0.008 2.007 42.846", "Pt -0.012 0.003 40.902", "Pt 5.998 0.004 42.822", "Pt 5.997 0.003 38.961", "As -0.047 1.991 32.780", "Ga 1.994 6.173 34.113", "As 1.992 0.002 35.693", "Ga 4.170 4.011 37.353", "Pt 3.993 6.026 38.863", "Pt 1.991 6.009 40.897", "Pt -0.008 6.014 42.846", "Pt 0.031 4.010 40.908", "Pt 5.998 4.010 42.802", "Pt 5.997 4.010 39.120", "Pt 5.998 2.010 44.738", "Pt 3.997 2.007 46.667", "Pt 1.992 2.007 48.608", "Pt 8.003 2.007 50.529", "Pt 6.000 2.007 52.421", "Pt 3.997 2.007 54.340", "Pt 3.995 0.003 44.751", "Pt 1.992 0.003 46.678", "Pt 8.003 0.003 48.605", "Pt 6.000 0.003 50.525", "Pt 3.996 0.003 52.421", "Pt 1.993 0.003 54.340", "Pt 5.998 6.011 44.738", "Pt 3.997 6.014 46.667", "Pt 1.992 6.014 48.608", "Pt 8.003 6.014 50.529", "Pt 6.000 6.014 52.421", "Pt 3.997 6.014 54.340", "Pt 3.997 4.011 44.751", "Pt 1.992 4.010 46.678", "Pt 8.004 4.010 48.605", "Pt 6.000 4.010 50.524", "Pt 3.996 4.010 52.421", "Pt 1.993 4.010 54.340", "Pt 1.991 2.006 44.745", "Pt 8.001 2.007 46.667", "Pt 5.999 2.006 48.609", "Pt 3.996 2.007 50.529", "Pt 1.993 2.007 52.421", "Pt 8.004 2.007 54.340", "Pt 8.002 0.003 44.751", "Pt 5.999 0.003 46.677", "Pt 3.995 0.003 48.605", "Pt 1.993 0.003 50.525", "Pt 8.004 0.003 52.421", "Pt 6.000 0.003 54.340", "Pt 1.991 6.015 44.745", "Pt 8.001 6.014 46.667", "Pt 5.999 6.015 48.609", "Pt 3.996 6.014 50.529", "Pt 1.993 6.014 52.421", "Pt 8.004 6.014 54.340", "Pt 7.999 4.011 44.751", "Pt 5.999 4.011 46.679", "Pt 3.995 4.010 48.605", "Pt 1.993 4.010 50.525", "Pt 8.004 4.010 52.421", "Pt 6.000 4.010 54.340"]}, "notes_on_the_results": {"warnings": ["In r²SCAN a site about halfway to the interior of GaAs differs from the like site there by −0.36 eV, so that reference depends on its depth or its neighbours.", "In r²SCAN the segregation energy from GaAs changes by +0.41 eV at the lower density, so the main value isn't a lone dopant's."]}, "run_times": ["r²SCAN relaxation in our DFT code, 20 runs (166 atoms): 454 to 1,620 s each on 16 vCPUs (AMD EPYC).", "search of the dopant's sites with the learned potential PET-MAD (166 atoms): 301 s on 16 vCPUs (AMD EPYC).", "run in our DFT code that needed a larger machine (166 atoms): 1,508 s on 16 vCPUs (AMD EPYC).", "r²SCAN relaxation in our DFT code, 5 runs (166 to 332 atoms): 546 to 876 s each on 32 vCPUs (AMD EPYC).", "r²SCAN single point in our DFT code, 11 runs (166 to 332 atoms): 360 to 2,207 s each on 32 vCPUs (AMD EPYC).", "HSE06 single point in our DFT code, 3 runs (166 atoms): 513 to 561 s each on 32 vCPUs (AMD EPYC).", "r²SCAN single point in our DFT code, 8 runs (166 atoms): 158 to 264 s each on 16 vCPUs (AMD EPYC).", "run in our DFT code that needed a larger machine, 5 runs (166 atoms): 550 to 784 s each on 32 vCPUs (AMD EPYC).", "run in our DFT code that needed a larger machine (166 atoms): 490 s on 60 vCPUs (AMD EPYC).", "HSE06 single point in our DFT code, 5 runs (166 atoms): 425 to 776 s each on 60 vCPUs (AMD EPYC, Intel Xeon).", "r²SCAN band edges of a bulk crystal in our DFT code, 2 runs (2 atoms): 5 to 7 s each on 16 vCPUs (AMD EPYC).", "HSE06 band edges of a bulk crystal in our DFT code (2 atoms): 8 s on 16 vCPUs (AMD EPYC)."]}